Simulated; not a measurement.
{"formula": "BaAg2SiSe4", "space_group": "I-42m", "property": "effective masses", "method": {"name": "r²SCAN+rVV10 without spin–orbit coupling or phonons, as the bare bands' conductivity masses, averaged over each edge's carriers at 300 K", "program": "The DFT code and BoltzTraP2 26.3.1"}, "notes": ["A carrier's mass is the harmonic mean over directions.", "The distance to the next band is the least at one k-point, among the states within 0.1 eV of the edge.", "Coordinates of k are in the reciprocal axes of the conventional cell.", "The remaining notes are on the crystal's structure and ground state.", "r²SCAN+rVV10 puts Cu's and Ag's filled d levels too high, so such a compound's gap is typically 0.6 to 1.1 eV too narrow, and can close."], "caution": "Some of these results are doubtful; see the notes after them.", "structure": {"cell": {"a": 7.073, "c": 8.221}, "sites": [["Ag", "4d", 0, 0.5, 0.25], ["Ba", "2a", 0, 0, 0], ["Si", "2b", 0, 0, 0.5], ["Se", "8i", 0.1887, 0.1887, 0.3458]], "relaxed_in": "r²SCAN+rVV10", "starting_structure": "a calculated one from the Open Quantum Materials Database"}, "values": {"electron_mass_mₑ": 0.19, "electron_masses_by_direction_mₑ": {"in the ab plane": 0.16, "along c": 0.28}, "electron_density_of_states_mass_mₑ": 0.19, "effective_density_of_conduction_states_at_300_K_per_cm3": 2.1e+18, "conduction_bottom_at": "Γ", "distance_to_the_next_conduction_band_eV": 1.87, "hole_mass_mₑ": 0.44, "hole_masses_by_direction_mₑ": {"in the ab plane": 0.37, "along c": 0.68}, "hole_density_of_states_mass_mₑ": 0.44, "effective_density_of_valence_states_at_300_K_per_cm3": 7.3e+18, "valence_top_at": "zone-boundary point k = (0, 0, 1)", "distance_to_the_next_valence_band_eV": 1.35}, "ground_state": {"method": "r²SCAN+rVV10", "program": "dft", "energy_above_hull_meV_per_atom": 0, "magnetic_order": "none"}, "notes_on_the_results": {"notes": ["The gap of these bands, 0.67 eV, is well under HSE06's with spin–orbit coupling, 1.20, so a light band's mass is probably too light."], "on_the_method": {"known_error": "These bands' gap is far from HSE06's, which our tests don't cover, and a light band's mass can then be off by a factor of two or more."}}, "run_times": {"this_property": ["r²SCAN+rVV10 single point with band energies (8 atoms, 5×5×5 k-mesh, bands at 36 k-points): 12 s on 4 vCPUs (AMD EPYC).", "r²SCAN+rVV10 single point with band energies, 5 runs (8 atoms, 5×5×5 k-mesh): from 7 s (bands at 92 k-points) to 52 s (bands at 320 k-points) on 16 vCPUs, summing to 1.8 min.", "BoltzTraP2, band interpolation and Boltzmann transport (8 atoms, 2 bands, 275 irreducible k-points): 10 s on 4 vCPUs (AMD EPYC).", "Together these used 31 vCPU-minutes."]}}